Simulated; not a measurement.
{"formula": "RbK2RhH6", "space_group": "Fm-3m", "property": "refractive index and optical absorption", "method": {"name": "r²SCAN by independent particles, moved to HSE06's gap, without excitons, local fields, phonons or spin–orbit coupling", "program": "dft", "known_error": "In our tests on 54 crystals with direct gaps over 1.2 eV, it missed the refractive index measured below the gap by 3% on average, while Abbe numbers were about a quarter too high, and absorption near the edge was often only half the measured."}, "notes": ["If this gap lies between the filled and the empty d levels of Rh, excitations within that shell can absorb light far below it.", "The onsets share the error of HSE06's gap. In our tests on 13 compounds of Ru, Rh or Os without moments, to which it gave under 2.3 eV, HSE06's gap was always wider than the measured one, by 0.35 eV on average.", "The remaining notes are on the crystal's structure and ground state.", "The gap in r²SCAN is typically 20 to 30% too narrow, by our tests."], "caution": "Some of these results are doubtful; see the notes after them.", "structure": {"cell": {"a": 8.511}, "sites": [["Rb", "4a", 0, 0, 0], ["K", "8c", 0.25, 0.25, 0.25], ["Rh", "4b", 0.5, 0.5, 0.5], ["H", "24e", 0.3055, 0, 0]], "relaxed_in": "r²SCAN", "starting_structure": "a calculated one from the Alexandria database"}, "values": {"refractive_index_at_long_wavelengths": 1.79, "electronic_permittivity": 3.19, "refractive_index_at_589_nm": 1.83, "abbe_number": 27, "onset_of_direct_absorption_at_1_per_μm_eV": 5.41, "onset_above_band_gap_eV": 0.68, "onset_of_direct_absorption_at_10_per_μm_eV": 5.66, "direct_absorption_at_589_nm_per_μm": 0, "efficiency_of_an_ideal_solar_cell_0.5_μm_thick_by_direct_absorption_percent": 0.0}, "ground_state": {"method": "r²SCAN", "program": "dft", "energy_above_hull_meV_per_atom": 18, "magnetic_order": "none"}, "notes_on_the_results": {"notes": ["Every transition is moved up by 1.15 eV, which makes the least direct gap 4.73 eV, as in HSE06. That is also its band gap.", "The transition across r²SCAN's least direct gap, at X, is forbidden or nearly so: its Kane energy 2|p|²/m is under 0.01 eV. The first transition at that point whose mean Kane energy is 1 eV or more lies 0.69 eV higher.", "Direct absorption that is under 1 per μm, but can still matter in a thick piece, begins at the least direct gap of 4.73 eV.", "Up to 12 eV, the mean ε₂, smoothed by 0.1 eV, has peaks of 8.3 at 6.4 eV, 2.0 at 8.5 eV, 1.8 at 9.8 eV and 2.0 at 10.4 eV.", "Spin–orbit coupling, which is left out, narrows the least direct gap by 0.12 eV, and may move the onsets by as much."]}, "run_times": {"this_property": ["HSE06 single point with band energies (10 atoms, 3×3×3 k-mesh, bands at 4 k-points): 4 s on 16 vCPUs (AMD EPYC).", "r²SCAN single point with independent-particle optics (10 atoms, 5×5×5 k-mesh, 63 bands, k·p interpolation between the k-points): 11 s on 4 vCPUs (AMD EPYC).", "r²SCAN single point with independent-particle optics (10 atoms, 5×5×5 k-mesh, 1 k-point for the optics, 24 empty bands): 7 s on 4 vCPUs (Intel Xeon).", "Together these used 2.3 vCPU-minutes."]}}